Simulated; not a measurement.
{"formula": "La2PtSi", "space_group": "Amm2", "property": "optical response and colour of a metal", "method": {"name": "r²SCAN", "program": "dft", "known_error": "In our tests on 21 metals, its reflectance near 633 nm missed the measured one by 4 percentage points in the median, but by 19 to 28 in copper, TiN and AuAl₂, and in an earlier test by 38 in VN."}, "notes": ["The spectrum is that of independent particles, without local fields or spin–orbit coupling. The free electrons' damping isn't calculated, but taken as 0.1 eV. The transitions between bands are smeared by 0.1 eV, and their lifetimes, which would smooth peaks and dips, are left out.", "A reflectance is a flat surface's at normal incidence, and the colour is that of its mirror reflection in daylight. They and ε are means over polarisations. The film is free-standing and has that mean ε, and the sunlight is AM1.5G. The sphere is far smaller than the wavelength, and a value for a range is a mean over photon energy. The dip is the lowest clear local minimum from 390 to 750 nm, and its place is only rough.", "r²SCAN misplaces the f levels of La, so the transitions from or to them are unreliable.", "The lowest plasmon is taken as the first energy at which ε₁ rises through zero with an ε₂ under 2, or under 5 if that zero is sharp. The strongest peak of energy loss can lie far higher. Over 8 eV ε₁ often grazes zero, so the plasmon can be many eV wide, and another zero could have counted. Its energy hasn't been tested against measurement."], "values": {"unscreened_plasma_energy_of_free_electrons_eV": 2.57, "least_unscreened_plasma_energy_over_polarisations_eV": 2.08, "polarisation_of_plasmon_and_onset": "along b", "lowest_plasmon_eV": 12.81, "interband_onset_eV": null, "reflectance_percent": {"450 nm": 43, "550 nm": 50, "633 nm": 53, "650 nm": 53}, "permittivity_at_633_nm": {"ε1": -0.49, "ε2": 18}, "dip_in_reflectance": {"wavelength_nm": 410, "reflectance_percent": 38}, "interband_ε2": {"0.5 eV": 37, "0.75 eV": 45, "1 eV": 26, "1.25 eV": 32, "1.5 eV": 25, "2 eV": 18, "3 eV": 9.4, "5 eV": 8.6}, "plasmonic_quality_−ε1/ε2_at_633_nm": 0.03, "colour_CIELAB": {"L*": 76, "a*": 1, "b*": 8, "C*": 8}, "sunlight_absorbed_by_an_opaque_piece_percent": 47, "daylight_through_a_10_nm_film_percent": 30, "width_of_hyperbolic_range_eV": 0.0, "absorption_of_a_small_sphere_in_water_um2_per_um3": {"400 to 700 nm": 19, "700 to 1350 nm": 5.2}, "mean_interband_ε2_from_800_to_2500_nm": 34}, "structure": {"cell": {"a": 4.319, "b": 4.288, "c": 11.202}, "sites": [["La", "2a", 0, 0, 0], ["La", "2b", 0.5, 0, 0.2778], ["Pt", "2a", 0, 0, 0.7129], ["Si", "2b", 0.5, 0, 0.5727]], "relaxed_in": "r²SCAN", "starting_structure": "a calculated one from the Alexandria database"}, "ground_state": {"method": "r²SCAN", "program": "dft", "energy_above_hull_meV_per_atom": 25, "magnetic_order": "none"}, "notes_on_the_results": {"notes": ["The free electrons' plasma energy is 2.57 eV (2.4 along a, 3.1 along b and 2.1 along c). The plasmon is given for light polarised along b, where the crystal conducts best. That polarisation's ε₁ first rises through zero at 0.63 eV, but with an ε₂ of 37 that is too damped to count as a plasmon. The lowest zero that is sharp, or has little loss, is the plasmon at 12.81 eV.", "Up to 8 eV, the mean ε₂ of the transitions between bands has a local peak of 47 at 0.7 eV. For light polarised along b, the ε₂ of the transitions between bands is already over 1 at 0.3 eV, the lowest energy that is looked at, so no onset is given. A clear window, in which it stays under 1 just above the plasmon, is looked for only where the plasmon lies under 5 eV.", "At 633 nm, by axis, ε is −4.3 + 15i along a, −0.46 + 19i along b and 3.3 + 20i along c. Depending on the polarisation, it reflects 56% along a, 53% along b and 51% along c, a contrast of 5 points.", "The absorption of a small sphere of it in water has no strong, clear peak between 0.5 and 5 eV, but rises to 50 μm² per μm³ by 5 eV. The sphere's plasmon needs ε₁ near −3.5 and a small ε₂.", "From 1.31 eV to 2.11 eV, ε₁ is negative for one polarisation and positive for another, and that is the widest of several such stretches. But to count as hyperbolic it has to be larger in size than ε₂ in both, and no such range is 0.05 eV wide. Within that stretch it comes nearest at 1.92 eV, where ε is −4.9 + 16i along a, 0.03 + 18i along b and 3.5 + 19i along c."]}, "run_times": {"this_property": ["r²SCAN single point with independent-particle optics (4 atoms, 560 k-points, 140-point k-mesh for the optics, 82 bands, k·p interpolation between the k-points): 37 s on 4 vCPUs (AMD EPYC)."]}}